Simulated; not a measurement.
{"formula": "HgNbI6", "space_group": "C2/m", "property": "relaxed structure and formation energy", "method": {"name": "r²SCAN+rVV10", "program": "our DFT code", "known_error": "On layered crystals in our tests, it missed measured formation enthalpies by 0.08 eV per atom and volumes by 1.9% on average. Its competing phases and elements may have used any of our builds. Put on one zero, their energies agreed within 0.13 meV per atom in nine of ten, but about one magnetic run in fifty ended in another state."}, "notes": ["A learned potential took the relaxation's first steps, and DFT finished it. No distortion of lower symmetry was looked for, except any that an order of spins or orbitals brings, so the crystal may be unstable against one.", "The values with spin–orbit coupling rest on a further run, with no atom moved and the spins started along c. All the others leave it out. In our tests on six compounds, our DFT code and VASP differed by 0.01 eV per atom on average in the coupling's effect on the formation energy.", "The hull is built from a list of measured and predicted phases of these elements, in the same method. Most of those were relaxed by a learned potential and then loosely by DFT, which in a few left the potential's cell as it was.", "In our tests the cohesive energies of 22 transition metals missed by 0.4 eV per atom on average, and a compound carries its elements' errors in proportion.", "A label such as I1 counts that element's sites, in the structure's order.", "Our list of phases has no other structure of this formula, so none was compared.", "Its gap is called direct or indirect in the zone of the magnetic cell, which is twice as large as the crystal's primitive cell and folds its bands.", "Without a U, the gap in r²SCAN+rVV10 of a compound with moments on an open d shell can be several times too narrow.", "r²SCAN+rVV10 can choose the wrong magnetic order, or give one to a crystal that really has none."], "values": {"formation_energy_eV_per_atom": -0.441, "energy_above_hull_meV_per_atom": 43, "cohesive_energy_eV_per_atom": 2.47, "band_gap_eV": 0.87, "gap_is_direct": false, "least_direct_gap_eV": 0.9, "density_g_per_cm3": 5.72, "volume_Å3_per_atom": 38.26, "magnetic_order": "antiferromagnetic", "kind_of_order_is_decided_in_this_method": true, "net_moment_μB_per_formula_unit": 0.0, "formation_energy_with_spin_orbit_eV_per_atom": -0.43, "band_gap_with_spin_orbit_eV": 0.8, "dimensions_of_bonding": 2, "is_polar": false, "nearest_neighbours_Å": {"Nb–I": 2.73, "Hg–I": 2.94}, "neighbours": {"Hg": "6 I (4 at 2.94 and 2 at 3.35 Å)", "Nb": "6 I (2 at 2.73 and 4 at 2.82 Å) [NbI₆ octahedron]", "I1": "1 Nb at 2.73 Å and 1 Hg at 3.35 Å (Nb–I–Hg 179°)", "I2": "1 Nb at 2.82 Å and 1 Hg at 2.94 Å (Nb–I–Hg 92°)"}, "lowest_mixture_of_other_formulas": [{"formula": "NbI4", "space_group": "Cmc2_1", "share_of_atoms": 0.625, "formation_energy_eV_per_atom": -0.575, "structure_is_from": "the Materials Project"}, {"formula": "HgI2", "space_group": "Cmc2_1", "share_of_atoms": 0.375, "formation_energy_eV_per_atom": -0.332, "structure_is_from": "the Materials Project"}], "energy_above_that_mixture_meV_per_atom": 43}, "structure": {"cell": {"a": 7.383, "b": 12.142, "c": 7.338, "beta": 111.47}, "sites": [["Hg", "2a", 0, 0, 0], ["Nb", "2d", 0, 0.5, 0.5], ["I", "4i", 0.2731, 0, 0.7221], ["I", "8j", 0.2378, 0.3355, 0.7425]], "relaxed_in": "r²SCAN+rVV10", "before_relaxation": {"source": "a calculated one from the Alexandria database", "space_group": "C2/m", "cell": {"a": 7.698, "b": 12.925, "c": 7.681, "beta": 112.52}, "sites": [["Hg", "2a", 0, 0, 0], ["Nb", "2d", 0, 0.5, 0.5], ["I", "4i", 0.2839, 0, 0.7133], ["I", "8j", 0.2318, 0.3463, 0.7339]]}}, "notes_on_the_results": {"notes": ["Through its 6 I, Hg shares edges with 2 Nb, and corners with 2 Nb. Through its 6 I, Nb shares edges with 2 Hg, and corners with 2 Hg.", "The strongest bonds, judged by their lengths, form layers, and the shortest contact between those is I–I at 4.09 Å.", "The formation energy is relative to solid Hg, bcc Nb and solid I₂."]}, "run_times": {"relaxation_and_ground_state": ["The learned potential PET-MAD, first guess at the structure, which DFT may not use (8 atoms): 16 s on 4 vCPUs (Intel Xeon).", "Our DFT code, r²SCAN+rVV10 single point, 4 runs (8 atoms): from 14 s (4×4×4 k-mesh, light settings) to 27 s (4×4×4 k-mesh, spin-polarised, light settings) on 4 vCPUs (Intel Xeon), summing to 90 s.", "Our DFT code, r²SCAN+rVV10 single point, 5 runs (16 atoms, 32 k-points, spin-polarised, light settings): 13 to 24 s each on 16 vCPUs, summing to 83 s.", "Our DFT code, r²SCAN+rVV10 relaxation, 7 runs: from 9 s (8 atoms, 5×5×5 k-mesh, 7 steps) to 68 s (16 atoms, 80 k-points, spin-polarised, 2 steps) on 16 vCPUs, summing to 4.4 min.", "Our DFT code, r²SCAN+rVV10 single point with band energies, 4 runs (16 atoms, spin-polarised): from 25 s (24 k-points, bands at 11 k-points) to 1.9 min (80 k-points, bands at 154 k-points) on 16 vCPUs, summing to 4.5 min.", "Our DFT code, r²SCAN+rVV10+SOC single point with band energies (16 atoms, 24 k-points, bands at 11 k-points): 1.7 min on 16 vCPUs (Intel Xeon).", "Together these used 3.3 vCPU-hours."]}}